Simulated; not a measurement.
{"title": "The binding of O–S pairs in Ir", "host": {"structure": "face-centred cubic", "space_group": "Fm-3m (225)", "sites_in_the_supercell": 108, "its_shortest_side_Å": 11.6}, "method": "Plane-wave PAW DFT in VASP 6.6.1, at 0 K and with no zero-point energy, in one periodic supercell of the ideal crystal. The learned potential PET-MAD proposed starts, and r²SCAN relaxed them. PBEsol and RPBE are single points on those structures, scaled to each one's own volume, and might themselves prefer others. All three share r²SCAN's corrections for a denser k-mesh and for elastic images. Relaxations were at a fixed lattice, at 420 eV on a 2×2×2 shifted mesh. The pairs' began shaken, and any symmetry that they nearly ended with was then made exact. The guests' values are from final single points at 500 eV, on a 4×4×4 shifted mesh, with Gaussian smearing of 0.2 eV extrapolated to none. The denser mesh is 6×6×6 shifted, with r²SCAN's density held, so VASP warns of its stress and forces, which aren't used. The potential relaxed 58 placings of the pair, and r²SCAN 6 of those: the nearest few, and the potential's lowest. So a lower form, or a bound one further apart, can have been missed. Sites are compared without the correction for images, with a replaced atom going to the bulk. No run with a guest had spin.", "definitions": "A binding energy is the total energy of the two lone guests' cells, less that of the pair's cell and the perfect one, so it's positive where they attract. It's corrected for each cell's elastic energy with its periodic images, by point dipoles in an anisotropic continuum, from r²SCAN's stresses and stiffness in all three methods. Each guest is on the site that r²SCAN found lowest for it alone, of those listed as tried, and may shift in a pair. Only the lowest place of each sort is given, and another, such as a second kind of void, can lie within 0.03 eV. The host lacks only the atoms that the guests replace. No further vacancy, antisite or third guest takes part, and nothing precipitates, though any of those may lie far lower. Spins are collinear, with no spin–orbit coupling. A relaxation volume is that by which the free crystal would swell, and a moment is that in the atom's own sphere. A guest's neighbours are the host's atoms up to 0.35 Å beyond its nearest. A lone guest's offset of under 0.1 Å from its site may only be left from a shaken start.", "lab_check": "Pairs of two substitutional guests narrowly missed one of our marks against measurements. For five first-neighbour pairs of In in Cu and Ag, measured by perturbed angular correlation (tabulated by Baumvol et al., Phys. Rev. B 22, 5115), r²SCAN's mean error is 0.032 eV, or 29% of their mean binding, where the mark was 30%. But its mean error in their differences is 78% of the mean difference, where the mark was 70%. The sign is right in those five, and in five of six others of In in Ag (measured by Sternik and Królas). The sixth, In–Mn, attracts in the lab, while r²SCAN finds next to no binding. No other host, and no non-metal guest, was checked.", "known_errors": "The cell's size is probably the largest error. Going from 108 to 256 atoms moved r²SCAN's binding energy of the closest pair by 0.004 eV (2%) for Al–Al in Cu and 0.005 (10%) for Cu–Cu in Al, but by 0.08 (48%) for Ti–O in Al, whose greatest fell by 0.06 (60%). So one of under about 0.1 eV may be the cell's, even where the methods agree. Relaxing at the coarser settings can leave 0.02 eV, which is 20% of a weak binding of 0.1 eV. In five cases, denser meshes moved r²SCAN's by up to 0.024 eV (at most 14% of a case's largest), and the other two methods', with the shared correction, by up to 0.04 (at most 42%). In two, a higher cutoff with harder datasets moved them by up to 0.008 eV (5%). Those tests moved a lone guest's relaxation volume by up to 1.3 Å³ (20%). A harder search with the same potential, from another seed, found no lower pair in 6 of 6 cases. All these tests were in Al or Cu, but for one of the self-consistent mesh in Mo. Halving the smearing moves a binding energy by 0.005 eV on average (5% of a weak one), and by up to 0.025. No second code has repeated these values.", "host's_volume_per_atom_Å³": {"r²SCAN": 14.3, "PBEsol": 14.09, "RPBE": 14.69}, "lone_guests_in_r²SCAN": {"O": {"site": "off-centre in a vacancy of Ir", "other_sites_tried_eV_above_it": {"between the sites": 0.35}, "neighbours_Å": "3 Ir at 2.00", "off_its_site_Å": 1.11, "Bader_charge": -0.79, "relaxation_volume_Å³": -0.1, "principal_elastic_dipoles_eV": [-4.1, 1.8, 1.8]}, "S": {"site": "off-centre in a vacancy of Ir", "other_sites_tried_eV_above_it": {"between the sites": 2.47}, "neighbours_Å": "4 Ir at 2.36", "off_its_site_Å": 0.6, "Bader_charge": -0.17, "relaxation_volume_Å³": 2.2, "principal_elastic_dipoles_eV": [4.5, 4.5, 6.8]}}, "pairs": [{"distance_Å": 2.11, "binding_energy_eV": {"r²SCAN": 0.9, "PBEsol": 0.935, "RPBE": 0.878}, "of_which_the_corrections_eV": {"for_images": 0.0, "to_the_densest_mesh": 0.009}, "r²SCAN": {"their_sites'_distance_Å": 2.72, "shared_neighbours": 0, "change_in_relaxation_volume_Å³": -0.2, "host's_largest_move_Å": 0.13, "O": {"neighbours_Å": "2 Ir at 1.94", "off_its_site_Å": 1.32, "Bader_charge": -0.77}, "S": {"neighbours_Å": "2 Ir at 2.33, 2 Ir at 2.37", "off_its_site_Å": 0.65, "Bader_charge": -0.04}}}, {"distance_Å": 2.73, "binding_energy_eV": {"r²SCAN": 0.848, "PBEsol": 0.773, "RPBE": 0.756}, "of_which_the_corrections_eV": {"for_images": 0.001, "to_the_densest_mesh": 0.024}, "r²SCAN": {"their_sites'_distance_Å": 2.72, "shared_neighbours": 0, "change_in_relaxation_volume_Å³": 0.0, "host's_largest_move_Å": 0.12, "O": {"neighbours_Å": "1 Ir at 1.99, 1 Ir at 2.00, 1 Ir at 2.02", "off_its_site_Å": 1.13, "Bader_charge": -0.81}, "S": {"neighbours_Å": "1 Ir at 2.28, 1 Ir at 2.32, 1 Ir at 2.34", "off_its_site_Å": 0.67, "Bader_charge": -0.17}}}, {"distance_Å": 2.82, "binding_energy_eV": {"r²SCAN": 0.96, "PBEsol": 0.855, "RPBE": 0.79}, "of_which_the_corrections_eV": {"for_images": 0.003, "to_the_densest_mesh": 0.011}, "r²SCAN": {"their_sites'_distance_Å": 2.72, "shared_neighbours": 0, "change_in_relaxation_volume_Å³": -0.7, "host's_largest_move_Å": 0.13, "O": {"neighbours_Å": "1 Ir at 1.99, 2 Ir at 2.00", "off_its_site_Å": 1.18, "Bader_charge": -0.81}, "S": {"neighbours_Å": "4 Ir at 2.37", "off_its_site_Å": 0.95, "Bader_charge": -0.21}}}, {"distance_Å": 2.92, "binding_energy_eV": {"r²SCAN": 0.818, "PBEsol": 0.768, "RPBE": 0.764}, "of_which_the_corrections_eV": {"for_images": 0.002, "to_the_densest_mesh": 0.026}, "r²SCAN": {"their_sites'_distance_Å": 2.72, "shared_neighbours": 0, "change_in_relaxation_volume_Å³": 0.1, "host's_largest_move_Å": 0.13, "O": {"neighbours_Å": "1 Ir at 1.99, 1 Ir at 2.02, 1 Ir at 2.04", "off_its_site_Å": 1.07, "Bader_charge": -0.8}, "S": {"neighbours_Å": "1 Ir at 2.30, 1 Ir at 2.32, 1 Ir at 2.41, 1 Ir at 2.42", "off_its_site_Å": 0.63, "Bader_charge": -0.18}}}, {"distance_Å": 3.86, "binding_energy_eV": {"r²SCAN": 0.186, "PBEsol": 0.118, "RPBE": 0.164}, "of_which_the_corrections_eV": {"for_images": 0.002, "to_the_densest_mesh": 0.01}, "r²SCAN": {"their_sites'_distance_Å": 3.85, "shared_neighbours": 0, "change_in_relaxation_volume_Å³": 0.9, "host's_largest_move_Å": 0.1, "O": {"neighbours_Å": "3 Ir at 2.01", "off_its_site_Å": 1.1, "Bader_charge": -0.79}, "S": {"neighbours_Å": "4 Ir at 2.31", "off_its_site_Å": 0.73, "Bader_charge": -0.2}}}, {"distance_Å": 5.41, "binding_energy_eV": {"r²SCAN": 0.035, "PBEsol": 0.015, "RPBE": 0.031}, "of_which_the_corrections_eV": {"for_images": 0.0, "to_the_densest_mesh": 0.006}, "r²SCAN": {"their_sites'_distance_Å": 4.72, "shared_neighbours": 0, "change_in_relaxation_volume_Å³": 0.3, "host's_largest_move_Å": 0.14, "O": {"neighbours_Å": "3 Ir at 2.00", "off_its_site_Å": 1.13, "Bader_charge": -0.8}, "S": {"neighbours_Å": "4 Ir at 2.36", "off_its_site_Å": 0.6, "Bader_charge": -0.18}}}], "greatest_binding_energy_of_these_eV": {"r²SCAN": 0.96, "PBEsol": 0.935, "RPBE": 0.878}, "the_methods'_agreement": {"the_closest_form": "attracts in r²SCAN, PBEsol and RPBE", "each_method's_lowest_form": "attracts in r²SCAN, PBEsol and RPBE", "methods_that_prefer_another_form_than_r²SCAN's_by_over_0.02_eV": ["PBEsol", "RPBE"]}, "pairing_constant": {"about": "The number of pairs over the product of the lone guests' numbers, all three counted per host atom, in a dilute solution at equilibrium. It's summed over the listed forms that bind, each by its number of orientations, and has no vibrational or magnetic entropy, so it's good only to an order of magnitude at best. It's less sure where a lone guest rattles on its site, as F does in Cu, whose 24 orientations could as well count as one. The guests may not move fast enough to reach it.", "log10_at_100_°C": {"r²SCAN": 12.8, "PBEsol": 12.4, "RPBE": 11.6}, "log10_at_400_°C": {"r²SCAN": 7.1, "PBEsol": 6.9, "RPBE": 6.5}}, "atoms_near_r²SCAN's_lowest_pair_Å": "O 0.00 0.00 0.00; S 1.94 0.66 1.94; Ir -1.29 0.79 -1.29; Ir -1.29 -1.30 0.79; Ir 0.79 -1.30 -1.29; Ir 0.66 2.54 2.60; Ir 2.60 2.54 0.66; Ir 0.68 -1.22 2.65; Ir 2.65 -1.22 0.68; Ir 0.67 0.68 4.57; Ir 4.57 0.68 0.67; Ir -1.25 2.62 0.69; Ir 0.69 2.62 -1.25; Ir -1.27 0.68 2.65; Ir 2.65 0.68 -1.27; Ir 4.54 2.59 2.62; Ir 2.62 2.59 4.54; Ir 4.54 -1.25 2.62; Ir 2.62 -1.25 4.54; Ir -3.17 0.68 0.69; Ir 0.69 0.68 -3.17; Ir 0.69 -3.18 0.69", "doubts": ["Each guest replaces an atom of its own. The two weren't tried in place of a single atom, which may be lower.", "Some of these results are doubtful; see the notes after them."], "notes_on_the_results": {"doubts": ["Alone, O and S are each in effect an interstitial bound to a vacancy, so part of a binding may be to the vacancy."]}, "run_times": ["a reference's energy against its size, by r²SCAN in VASP (1 atoms): 72 s on 32 vCPUs (AMD EPYC).", "a reference's energy against its size, by PBEsol in VASP (1 atoms): 39 s on 32 vCPUs (AMD EPYC).", "a reference's energy against its size, by RPBE in VASP (1 atoms): 39 s on 32 vCPUs (AMD EPYC).", "a relaxation by r²SCAN at the quick settings, in VASP, 17 runs (108 to 109 atoms): 676 to 2,613 s each on 32 vCPUs (AMD EPYC, Intel Xeon).", "the strained host, for its stiffness, by r²SCAN in VASP, 6 runs (1 atoms): 313 to 358 s each on 32 vCPUs (AMD EPYC, Intel Xeon).", "tests of the perfect cell for a distortion and a moment, by r²SCAN in VASP (108 atoms): 4,508 s on 32 vCPUs (AMD EPYC).", "a single point by r²SCAN at the final settings, and on a denser mesh with its density held, in VASP, 12 runs (108 to 109 atoms): 1,479 to 25,050 s each on 32 vCPUs (AMD EPYC, Intel Xeon).", "a search with the learned potential PET-MAD, 9 runs: 37 to 267 s each on 8 vCPUs (AMD EPYC, Intel Xeon).", "a single point by PBEsol at the final settings, in VASP, 9 runs (108 atoms): 328 to 5,316 s each on 32 vCPUs (AMD EPYC, Intel Xeon).", "a single point by RPBE at the final settings, in VASP, 9 runs (108 atoms): 547 to 7,487 s each on 32 vCPUs (AMD EPYC, Intel Xeon)."]}